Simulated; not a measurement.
{"formula": "V5Mn4Ga", "space_group": "P4/mmm", "property": "magnetocrystalline anisotropy and orbital moments", "method": {"name": "r²SCAN with spin–orbit coupling, in the projected form, by second variation, summed by tetrahedra", "program": "dft", "known_error": "On 20 ferromagnetic metals in our tests, given their measured structures and orders, it had the measured easy direction for 16 and the anisotropy constant within a factor of two for 10, but another order can reverse its sign. r²SCAN has no unique form for spins that can tilt. On 60 random magnets with small cells, in the DFT code but with smearing, older PAW data and coarser k-meshes, the spin–orbit part in its multicollinear form, which we trust less, differed from the projected form's by a median of 21%, and had the other sign for 6. In the projected form, second variation came within 10% of self-consistent runs for 56 of the 58 of those that had both."}, "notes": ["The anisotropy is for 0 K, and includes the dipolar energy. We haven't tested the orbital moments against measurements.", "The remaining notes are on the crystal's structure and ground state.", "r²SCAN can give a metal moments that are too large, or that the real one lacks, and can choose the wrong order.", "r²SCAN's large moments on V made several metals' volumes over 5% too large in our tests."], "caution": "The crystal's structure or ground state is in some doubt; see the notes after the results.", "values": {"anisotropy_constant_MJ_per_m3": -0.22, "anisotropy_energy_meV_per_magnetic_atom": -0.021, "easy_plane_at_right_angles_to": "c", "direction_is_clear_of_the_k_point_error": true, "orbital_moments_μB": {"spins along c": {"V1": -0.027, "V2": -0.026, "V3": -0.026, "Mn1": 0.009, "Mn2": 0.009}, "spins along a": {"V1": -0.027, "V2": -0.026, "V3": -0.029, "Mn1": 0.01, "Mn2": 0.009}}}, "structure": {"cell": {"a": 3.019, "c": 14.972}, "sites": [["V", "1a", 0, 0, 0], ["V", "2g", 0, 0, 0.1973], ["V", "2g", 0, 0, 0.393], ["Mn", "2h", 0.5, 0.5, 0.0994], ["Mn", "2h", 0.5, 0.5, 0.2989], ["Ga", "1d", 0.5, 0.5, 0.5]], "relaxed_in": "r²SCAN", "starting_structure": "a calculated one from the Alexandria database"}, "ground_state": {"method": "r²SCAN", "program": "dft", "energy_above_hull_meV_per_atom": 48, "magnetic_order": "antiferromagnetic", "kind_of_order_is_decided_in_this_method": false}, "notes_on_the_results": {"notes": ["In the calculated order, spins are opposed in all of the Mn2–V3 pairs at 2.56 Å and in all of the Mn1–V2 pairs at 2.59 Å. An element's sites are numbered as they come in the structure. The real crystal's pattern can be another.", "Spin–orbit coupling is added to the collinear state by second variation. In r²SCAN the spin moments within atomic spheres are V1 ±2.06, V2 ±2.06, V3 ±2.04, Mn1 ±2.78, Mn2 ±2.74 μB. The magnetic atoms are taken to be those of V1, V2, V3, Mn1 and Mn2.", "The spins lie in the plane at right angles to c. Along c they cost 0.0209 meV per magnetic atom more, so K = −0.221 MJ/m³, to within about 0.009 from the k-points and how they are summed.", "In meV per magnetic atom, the energy along a less that along c is made of −0.0170 from spin–orbit coupling in second variation with smearing, +0.0005 from removing the smearing and −0.0044 from the dipolar fields between the atoms (without a sample's shape). Half the change in each element's spin–orbit energy is V −0.0066, Mn −0.0096, Ga −0.0008. That splits what two elements cause together equally between them, and would add up to the first part if second order were exact.", "Orbital moments are means over a site's atoms, projected on orthogonalised (Löwdin) atomic orbitals, in second variation, and positive where parallel to the atom's spin.", "The dipolar part is summed over the spin density of the run without spin–orbit coupling. It leaves out each atom's field on itself, taking an atom to be all the points that lie nearest to it.", "In its projected form, r²SCAN sees the spin density only along the direction that is being tested, so a tilt of the spins away from that direction has no exchange field.", "The finest k-mesh has 1,296 points. The directions' energies are summed on it by tetrahedra, which have no smearing but converge more slowly with the k-mesh. The density, the spin and orbital moments and the elements' shares have a Gaussian smearing of 0.1 eV. The PAW data and the cutoff, of 528 eV, are the defaults of the DFT code.", "The remaining notes are on the crystal's structure and ground state.", "The magnetic order is undecided, since the lowest states are too close to rank with confidence."]}, "run_times": {"this_property": ["r²SCAN single point (20 atoms, 162 k-points, spin-polarised): 22 s on 8 vCPUs (Intel Xeon).", "NumPy and SciPy, dipolar sum over the spin density: 6 s on 8 vCPUs (Intel Xeon).", "r²SCAN single point with force-theorem magnetic anisotropy, continued from the converged state, 2 runs (20 atoms, 162 k-points, spin-polarised): 99 s and 5.2 min (1,296-point k-mesh for the non-self-consistent bands) on 8 vCPUs (Intel Xeon).", "Together these used 59 vCPU-minutes."]}}